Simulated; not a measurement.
{"material": "SrGeO₃/K₀.₅Na₀.₅TaO₃ on SrTiO₃(001)", "family": "junctions of perovskite oxides", "design": {"substrate": "SrTiO3", "face": "001", "first": "SrGeO3", "second": "K0.5Na0.5TaO3"}, "junction": "SrGeO₃/K₀.₅Na₀.₅TaO₃ on SrTiO₃(001)", "structure": "perovskite", "substrate": "SrTiO₃", "face": "(001)", "method": {"program": "dft", "version": "0.2.0 for most permittivities and relaxations of superlattices", "settings": "PAW at 520 eV. Each layer is relaxed in r²SCAN as a strained bulk crystal. Its band edges are those of a dielectric-dependent hybrid, which is PBE0 with its share of exact exchange set once to the inverse of the layer's electronic permittivity in r²SCAN. r²SCAN adds the shifts from a finer k-mesh and from spin–orbit coupling. The potentials at the atoms of an r²SCAN superlattice line up the two layers, whose middles are held while the interfaces relax, and the barriers are the mean of its two interfaces'."}, "check_against_measurements": {"summary": "The barrier for holes was compared with five measured junctions (Schafranek et al., 2011; Treske et al., 2015; Baniecki et al., 2017; Kim et al., 2019; Hoffmann et al., 2026), which are too few for a verdict. Two of the five are photoemission values that their authors think 0.3 and 0.4 eV too small, and two more junctions were left out since laboratories disagree. Its mean error was 0.58 eV in a value, more than the measured values' mean size of 0.34 eV, and 0.43 eV in a change between two junctions, which beats predicting no change (0.73 eV) only through one of the five. Two barriers calculated as 1.1 eV were measured as 0.16 and 0.30 eV, and one calculated as −0.54 eV as 0.15 eV. HSE06, which hadn't been chosen beforehand, did better on the same five, with 0.37 eV in a value and 0.16 eV in a change. The barrier for electrons did worse than predicting no change, with a mean error of 1.2 eV on six junctions, whose values were derived from valence offsets and gaps, or from tunnelling fits that their authors call underestimates (Kim et al., 2017 and 2019; Cho et al., 2021). Alloys and the gaps are unchecked.", "properties": {"barrier for holes": {"bar": "missed, with too few cases, an error in a change of 0.43 eV, against a bar of 0.35 and 0.73 for predicting no change, and an error in a value of 0.58 eV, against a bar of 0.17", "least_change_taken_as_resolved": "0.75 eV"}}, "failed": {"barrier for electrons": "an error in a change of 0.83 eV, against a bar of 0.13 and 0.27 for predicting no change"}}, "warnings": "An alloy is one small ordered cell, the interfaces are undoped, and the atoms don't vibrate. Whether a layer could be grown, or would relax its strain, separate or take another structure, is untested. Each bulk layer keeps a centre of inversion, so a ferroelectric is calculated unpolarised. The superlattice's free planes can polarise. In five junctions with a titanate, barring their moves in the plane changed the r²SCAN line-up by up to 0.05 eV. Relaxed in the DFT code's r²SCAN, eleven alloys' lattice constants lay from 0.1% below to 0.8% above the interpolated ones, so an alloy's strains can be out by that much. Two B cations in equal amounts are in rock-salt order, whose gap may be far from a random alloy's. The layers share an AO plane at one interface and a BO₂ plane at the other, and the barriers are the mean of the two. Those planes leave no charge even where the cations' valences differ, so any electron gas is left out.", "definitions": "The barrier for electrons is the second layer's conduction edge less the first's, and that for holes is the first's valence edge less the second's. Of the four methods, the last is the result, and the only one that the check against measurements speaks of. The substrate only sets the lattice in the plane. Strain is positive under tension, against a lattice that in an alloy is interpolated linearly between calculated ones.", "barriers_from_the_first_layer_into_the_second_eV": {"r²SCAN": {"electrons": 1.375, "holes": 0.552}, "HSE06": {"electrons": 1.562, "holes": 0.396}, "dielectric-dependent hybrid": {"electrons": 1.589, "holes": 0.355}, "that hybrid with spin–orbit coupling": {"electrons": 1.441, "holes": 0.362}}, "calculated_alignment": "straddling (type I)", "layers": [{"material": "SrGeO₃", "is_an_ordered_model_of_an_alloy": false, "strains_along_the_cell_vectors_in_the_plane_percent": [2.71, 2.71], "principal_strains_in_the_plane_percent": [2.71, 2.71], "strain_along_the_growth_percent": -1.91, "mean_bonds_A": {"Ge–O": 1.927}, "mean_B_O_B_angles_degrees": {"in the plane": 174.7, "across the plane": 171.5}, "electronic_permittivity_r2scan": 4.57, "share_of_exact_exchange": 0.219, "orbitals_of_the_edges_r2scan": {"valence": {"O 2p": 0.999}, "conduction": {"O 2s": 0.176, "O 2p": 0.274, "Ge 4s": 0.545}}, "gap_eV": {"r²SCAN": 0.878, "HSE06": 1.802, "dielectric-dependent hybrid": 2.205, "that hybrid with spin–orbit coupling": 2.206}, "structure_before_relaxing_A": {"symbols": ["O", "O", "O", "O", "O", "O", "O", "O", "O", "O", "O", "O", "Ge", "Ge", "Ge", "Ge", "Sr", "Sr", "Sr", "Sr"], "cell": [[5.524, 0.0, 0.0], [0.0, 5.524, 0.0], [0.0, 0.0, 7.484738]], "positions": [[1.2429, 1.5191, -0.18711], [4.0049, 1.2429, 0.18711], [1.5191, 4.2811, -0.18711], [4.2811, 4.0049, 0.18711], [0.276213, 0.0, 1.871184], [2.485787, 2.762, 1.871184], [1.2429, 1.5191, 3.929479], [4.0049, 1.2429, 3.555259], [1.5191, 4.2811, 3.929479], [4.2811, 4.0049, 3.555259], [-0.276213, 0.0, 5.613553], [3.038213, 2.762, 5.613553], [0.0, 0.0, 0.0], [2.762, 2.762, 0.0], [0.0, 0.0, 3.742369], [2.762, 2.762, 3.742369], [2.762, 0.0, 1.871184], [0.0, 2.762, 1.871184], [2.762, 0.0, 5.613553], [0.0, 2.762, 5.613553]]}, "structure_after_relaxing_A": {"symbols": ["O", "O", "O", "O", "O", "O", "O", "O", "O", "O", "O", "O", "Ge", "Ge", "Ge", "Ge", "Sr", "Sr", "Sr", "Sr"], "cell": [[5.524, 0.0, 0.0], [0.0, 5.524, 0.0], [0.0, 0.0, 7.460785]], "positions": [[1.381008, 1.380993, 7.370577], [4.143008, 1.381007, 0.090207], [1.380992, 4.142993, 7.370577], [4.142992, 4.143007, 0.090207], [0.1378, -4e-06, 1.865196], [2.6242, 2.761996, 1.865196], [1.381008, 1.380993, 3.8206], [4.143008, 1.381007, 3.640185], [1.380992, 4.142993, 3.8206], [4.142992, 4.143007, 3.640185], [5.3862, 4e-06, 5.595589], [2.8998, 2.762004, 5.595589], [0.0, -0.0, -0.0], [2.762, 2.762, -0.0], [0.0, -0.0, 3.730392], [2.762, 2.762, 3.730392], [2.754228, 5e-06, 1.865196], [0.007772, 2.762005, 1.865196], [2.769772, -5e-06, 5.595589], [-0.007772, 2.761995, 5.595589]]}}, {"material": "K₀.₅Na₀.₅TaO₃", "is_an_ordered_model_of_an_alloy": true, "strains_along_the_cell_vectors_in_the_plane_percent": [-0.77, -0.77], "principal_strains_in_the_plane_percent": [-0.77, -0.77], "strain_along_the_growth_percent": 1.34, "mean_bonds_A": {"Ta–O": 1.974}, "mean_B_O_B_angles_degrees": {"in the plane": 168.3, "across the plane": 180.0}, "electronic_permittivity_r2scan": 4.78, "share_of_exact_exchange": 0.209, "orbitals_of_the_edges_r2scan": {"valence": {"O 2p": 0.999}, "conduction": {"O 2p": 0.012, "Ta 5d": 0.988}}, "gap_eV": {"r²SCAN": 2.805, "HSE06": 3.76, "dielectric-dependent hybrid": 4.149, "that hybrid with spin–orbit coupling": 4.009}, "structure_before_relaxing_A": {"symbols": ["O", "O", "O", "O", "O", "O", "O", "O", "O", "O", "O", "O", "Ta", "Ta", "Ta", "Ta", "K", "Na", "K", "Na"], "cell": [[5.524, 0.0, 0.0], [0.0, 5.524, 0.0], [0.0, 0.0, 7.909714]], "positions": [[1.2429, 1.5191, -0.197741], [4.0049, 1.2429, 0.197741], [1.5191, 4.2811, -0.197741], [4.2811, 4.0049, 0.197741], [0.276203, 0.0, 1.977429], [2.485797, 2.762, 1.977429], [1.5191, 1.2429, 4.152598], [4.2811, 1.5191, 3.757116], [1.2429, 4.0049, 4.152598], [4.0049, 4.2811, 3.757116], [-0.276203, 0.0, 5.932286], [3.038203, 2.762, 5.932286], [0.0, 0.0, 0.0], [2.762, 2.762, 0.0], [0.0, 0.0, 3.954857], [2.762, 2.762, 3.954857], [2.762, 0.0, 1.977429], [0.0, 2.762, 1.977429], [2.762, 0.0, 5.932286], [0.0, 2.762, 5.932286]]}, "structure_after_relaxing_A": {"symbols": ["O", "O", "O", "O", "O", "O", "O", "O", "O", "O", "O", "O", "Ta", "Ta", "Ta", "Ta", "K", "Na", "K", "Na"], "cell": [[5.524, 0.0, 0.0], [0.0, 5.524, 0.0], [0.0, -4e-05, 7.978553]], "positions": [[1.226007, 1.535953, 7.9787], [4.015701, 1.253702, -0.0001], [1.508299, 4.270257, 7.978653], [4.297993, 3.988006, -0.000147], [-0.000165, -1e-05, 1.994638], [2.762197, 2.76199, 1.994638], [1.508299, 1.253682, 3.989176], [4.297993, 1.535973, 3.989424], [1.226007, 3.987986, 3.989129], [4.015701, 4.270278, 3.989376], [5.524165, -3e-05, 5.983914], [2.761803, 2.76197, 5.983914], [0.0, 0.0, -0.0], [2.762, 2.762, -0.0], [0.0, -2e-05, 3.989276], [2.762, 2.76198, 3.989276], [2.761964, -1e-05, 1.994638], [-5e-05, 2.76199, 1.994638], [2.762036, -3e-05, 5.983914], [5e-05, 2.76197, 5.983914]]}}], "superlattice": {"thicknesses_A": {"K₀.₅Na₀.₅TaO₃": 21.9, "SrGeO₃": 24.2}, "atoms_held": [1, 3, 6, 8, 11, 14, 17, 20, 23, 26, 29, 31, 34, 36, 39, 42, 45, 48, 51, 53, 56, 59, 63, 66, 70, 73, 76, 79, 82, 85, 89, 92, 95, 98, 102, 105, 108, 111, 115, 118], "structure_before_relaxing_A": {"symbols": ["O", "O", "O", "O", "O", "O", "O", "O", "O", "O", "O", "O", "O", "O", "O", "O", "O", "O", "O", "O", "O", "O", "O", "O", "O", "O", "O", "O", "O", "O", "O", "O", "O", "Ta", "Ta", "Ta", "Ta", "Ta", "Ta", "Ta", "Ta", "Ta", "Ta", "Ta", "K", "K", "K", "Na", "Na", "Na", "K", "K", "Na", "Na", "Na", "O", "O", "O", "O", "O", "O", "O", "O", "O", "O", "O", "O", "O", "O", "O", "O", "O", "O", "O", "O", "O", "O", "O", "O", "O", "O", "O", "O", "O", "O", "O", "O", "O", "O", "O", "O", "O", "O", "O", "Ge", "Ge", "Ge", "Ge", "Ge", "Ge", "Ge", "Ge", "Ge", "Ge", "Ge", "Ge", "Ge", "Sr", "Sr", "Sr", "Sr", "Sr", "Sr", "Sr", "Sr", "Sr", "Sr", "Sr", "Sr", "Sr"], "cell": [[5.524, 0.0, 0.0], [0.0, 5.524, 0.0], [0.0, -0.00011, 46.188572]], "positions": [[1.226007, 1.535993, 0.000147], [1.226007, 1.535953, 7.9787], [1.226007, 1.535913, 15.957253], [4.015701, 1.253662, 7.978453], [4.015701, 1.253622, 15.957006], [1.508299, 4.270297, 0.0001], [1.508299, 4.270257, 7.978653], [1.508299, 4.270217, 15.957206], [4.297993, 3.987966, 7.978406], [4.297993, 3.987926, 15.956959], [5.523835, 5.52399, 1.994638], [5.523835, 5.52395, 9.973191], [5.523835, 5.52391, 17.951744], [2.762197, 2.76199, 1.994638], [2.762197, 2.76195, 9.973191], [2.762197, 2.76191, 17.951744], [1.508299, 1.253682, 3.989176], [1.508299, 1.253642, 11.967729], [1.508299, 1.253602, 19.946282], [4.297993, 1.535973, 3.989424], [4.297993, 1.535933, 11.967977], [4.297993, 1.535893, 19.94653], [1.226007, 3.987986, 3.989129], [1.226007, 3.987946, 11.967682], [1.226007, 3.987906, 19.946235], [4.015701, 4.270278, 3.989376], [4.015701, 4.270238, 11.967929], [4.015701, 4.270198, 19.946482], [0.000165, 5.52397, 5.983914], [0.000165, 5.52393, 13.962467], [2.761803, 2.76197, 5.983914], [2.761803, 2.76193, 13.962467], [2.761803, 2.76189, 21.94102], [0.0, 0.0, 0.0], [0.0, 5.52396, 7.978553], [0.0, 5.52392, 15.957106], [2.762, 2.76196, 7.978553], [2.762, 2.76192, 15.957106], [0.0, 5.52398, 3.989276], [0.0, 5.52394, 11.967829], [0.0, 5.5239, 19.946382], [2.762, 2.76198, 3.989276], [2.762, 2.76194, 11.967829], [2.762, 2.7619, 19.946382], [2.761964, 5.52399, 1.994638], [2.761964, 5.52395, 9.973191], [2.761964, 5.52391, 17.951744], [5.52395, 2.76199, 1.994638], [5.52395, 2.76195, 9.973191], [5.52395, 2.76191, 17.951744], [2.762036, 5.52397, 5.983914], [2.762036, 5.52393, 13.962467], [5e-05, 2.76197, 5.983914], [5e-05, 2.76193, 13.962467], [5e-05, 2.76189, 21.94102], [1.381008, 1.380883, 23.716009], [1.381008, 1.380883, 31.176794], [1.381008, 1.380883, 38.637579], [4.143008, 1.380897, 23.896424], [4.143008, 1.380897, 31.357209], [4.143008, 1.380897, 38.817994], [4.143008, 1.381007, 0.090207], [1.380992, 4.142883, 23.716009], [1.380992, 4.142883, 31.176794], [1.380992, 4.142883, 38.637579], [4.142992, 4.142897, 23.896424], [4.142992, 4.142897, 31.357209], [4.142992, 4.142897, 38.817994], [4.142992, 4.143007, 0.090207], [0.1378, 5.523886, 25.671413], [0.1378, 5.523886, 33.132198], [0.1378, 5.523886, 40.592983], [2.6242, 2.761886, 25.671413], [2.6242, 2.761886, 33.132198], [2.6242, 2.761886, 40.592983], [1.381008, 1.380883, 27.626817], [1.381008, 1.380883, 35.087602], [1.381008, 1.380883, 42.548387], [4.143008, 1.380897, 27.446402], [4.143008, 1.380897, 34.907187], [4.143008, 1.380897, 42.367972], [1.380992, 4.142883, 27.626817], [1.380992, 4.142883, 35.087602], [1.380992, 4.142883, 42.548387], [4.142992, 4.142897, 27.446402], [4.142992, 4.142897, 34.907187], [4.142992, 4.142897, 42.367972], [5.3862, 5.523894, 21.941021], [5.3862, 5.523894, 29.401806], [5.3862, 5.523894, 36.862591], [5.3862, -0.000106, 44.323376], [2.8998, 2.761894, 29.401806], [2.8998, 2.761894, 36.862591], [2.8998, 2.761894, 44.323376], [0.0, 5.52389, 23.806217], [0.0, 5.52389, 31.267002], [0.0, 5.52389, 38.727787], [2.762, 2.76189, 23.806217], [2.762, 2.76189, 31.267002], [2.762, 2.76189, 38.727787], [2.762, 2.762, 0.0], [0.0, 5.52389, 27.536609], [0.0, 5.52389, 34.997394], [0.0, 5.52389, 42.458179], [2.762, 2.76189, 27.536609], [2.762, 2.76189, 34.997394], [2.762, 2.76189, 42.458179], [2.754228, 5.523895, 25.671413], [2.754228, 5.523895, 33.132198], [2.754228, 5.523895, 40.592983], [0.007772, 2.761895, 25.671413], [0.007772, 2.761895, 33.132198], [0.007772, 2.761895, 40.592983], [2.769772, 5.523885, 21.941021], [2.769772, 5.523885, 29.401806], [2.769772, 5.523885, 36.862591], [2.769772, 5.523885, 44.323376], [5.516228, 2.761885, 29.401806], [5.516228, 2.761885, 36.862591], [5.516228, 2.761885, 44.323376]]}, "structure_after_relaxing_A": {"symbols": ["O", "O", "O", "O", "O", "O", "O", "O", "O", "O", "O", "O", "O", "O", "O", "O", "O", "O", "O", "O", "O", "O", "O", "O", "O", "O", "O", "O", "O", "O", "O", "O", "O", "Ta", "Ta", "Ta", "Ta", "Ta", "Ta", "Ta", "Ta", "Ta", "Ta", "Ta", "K", "K", "K", "Na", "Na", "Na", "K", "K", "Na", "Na", "Na", "O", "O", "O", "O", "O", "O", "O", "O", "O", "O", "O", "O", "O", "O", "O", "O", "O", "O", "O", "O", "O", "O", "O", "O", "O", "O", "O", "O", "O", "O", "O", "O", "O", "O", "O", "O", "O", "O", "O", "Ge", "Ge", "Ge", "Ge", "Ge", "Ge", "Ge", "Ge", "Ge", "Ge", "Ge", "Ge", "Ge", "Sr", "Sr", "Sr", "Sr", "Sr", "Sr", "Sr", "Sr", "Sr", "Sr", "Sr", "Sr", "Sr"], "cell": [[5.524, 0.0, 0.0], [0.0, 5.524, 0.0], [0.0, -0.00011, 46.188572]], "positions": [[1.402239, 1.415, -0.012264], [1.226007, 1.535953, 7.9787], [1.23118, 1.531172, 15.957822], [4.015701, 1.253662, 7.978453], [4.024634, 1.263208, 15.967864], [1.40753, 4.116389, -0.014397], [1.508299, 4.270257, 7.978653], [1.504212, 4.266708, 15.943092], [4.297993, 3.987966, 7.978406], [4.291377, 3.994973, 15.969251], [5.548445, 5.519542, 2.031808], [5.523835, 5.52395, 9.973191], [5.549614, 5.504434, 17.958131], [2.727395, 2.765362, 1.979781], [2.762197, 2.76195, 9.973191], [2.726344, 2.772183, 17.958268], [1.502532, 1.251474, 4.006565], [1.508299, 1.253642, 11.967729], [1.601684, 1.17524, 20.010799], [4.294516, 1.530474, 3.982309], [4.297993, 1.535933, 11.967977], [4.362311, 1.597136, 19.876434], [1.221336, 3.990276, 4.016024], [1.226007, 3.987946, 11.967682], [1.194977, 3.953716, 19.980854], [4.017347, 4.269705, 3.987019], [4.015701, 4.270238, 11.967929], [3.938554, 4.362124, 19.968881], [-0.008, 5.528796, 5.997934], [0.000165, 5.52393, 13.962467], [2.770409, 2.760496, 5.978513], [2.761803, 2.76193, 13.962467], [2.844957, 2.751286, 21.916469], [-0.001315, -0.001219, 0.113295], [0.0, 5.52396, 7.978553], [0.002502, 5.524058, 15.957534], [2.762, 2.76196, 7.978553], [2.760478, 2.763919, 15.957636], [-0.001036, 5.522864, 4.036399], [0.0, 5.52394, 11.967829], [0.004005, 5.529325, 19.95598], [2.757471, 2.761152, 3.948779], [2.762, 2.76194, 11.967829], [2.774315, 2.764212, 19.956023], [2.762259, 5.525898, 1.980655], [2.761964, 5.52395, 9.973191], [2.766119, 5.530095, 17.934387], [5.52522, 2.763135, 1.987219], [5.52395, 2.76195, 9.973191], [5.540821, 2.77529, 17.935596], [2.761198, 5.522025, 5.984564], [2.762036, 5.52393, 13.962467], [-0.006539, 2.758312, 5.979085], [5e-05, 2.76193, 13.962467], [-0.011532, 2.760407, 22.145791], [1.380189, 1.385149, 23.738813], [1.381008, 1.380883, 31.176794], [1.380787, 1.38058, 38.646927], [4.118483, 1.358918, 23.86386], [4.143008, 1.380897, 31.357209], [4.143745, 1.380701, 38.813066], [4.128325, 1.414989, 0.050293], [1.396784, 4.1613, 23.71624], [1.380992, 4.142883, 31.176794], [1.380396, 4.143043, 38.646084], [4.138094, 4.151149, 23.847956], [4.142992, 4.142897, 31.357209], [4.143232, 4.143926, 38.812378], [4.131992, 4.106971, 0.046431], [0.116117, 5.515392, 25.663207], [0.1378, 5.523886, 33.132198], [0.114653, 5.52319, 40.585467], [2.648035, 2.776866, 25.663349], [2.6242, 2.761886, 33.132198], [2.648423, 2.763256, 40.59535], [1.384099, 1.379756, 27.609771], [1.381008, 1.380883, 35.087602], [1.381604, 1.380274, 42.520646], [4.146669, 1.385156, 27.444137], [4.143008, 1.380897, 34.907187], [4.143681, 1.379995, 42.399047], [1.380653, 4.143136, 27.619894], [1.380992, 4.142883, 35.087602], [1.381127, 4.143794, 42.522443], [4.14294, 4.145034, 27.454245], [4.142992, 4.142897, 34.907187], [4.143199, 4.144772, 42.40082], [5.46371, 5.551758, 21.915996], [5.391142, 5.528805, 29.400262], [5.3862, 5.523894, 36.862591], [5.464476, 5.525915, 44.284207], [2.895335, 2.758883, 29.400282], [2.8998, 2.761894, 36.862591], [2.836121, 2.761263, 44.336458], [0.002819, 5.526773, 23.795333], [0.0, 5.52389, 31.267002], [-0.002518, 5.523922, 38.720418], [2.757037, 2.761052, 23.795101], [2.762, 2.76189, 31.267002], [2.764411, 2.762151, 38.72877], [2.764985, 2.760994, 0.101325], [-0.001817, 5.523972, 27.529843], [0.0, 5.52389, 34.997394], [0.0023, 5.523811, 42.434918], [2.763839, 2.763526, 27.529884], [2.762, 2.76189, 34.997394], [2.758983, 2.761729, 42.472022], [2.752729, 5.522847, 25.676839], [2.754228, 5.523895, 33.132198], [2.754556, 5.523944, 40.587058], [0.003823, 2.763573, 25.633185], [0.007772, 2.761895, 33.132198], [0.007916, 2.762052, 40.588299], [2.772621, 5.522011, 22.065373], [2.768995, 5.524818, 29.396827], [2.769772, 5.523885, 36.862591], [2.768329, 5.524054, 44.298812], [5.517627, 2.761476, 29.391008], [5.516228, 2.761885, 36.862591], [5.518921, 2.76136, 44.307657]]}}, "run_times": ["r²SCAN relaxation of a strained layer in the DFT code, 4 runs (20 atoms): 21 to 56 s each on 16 vCPUs (AMD EPYC, Intel Xeon).", "r²SCAN bands and permittivity of a strained layer in the DFT code, 2 runs (20 atoms): 89 to 182 s each on 16 vCPUs (AMD EPYC, Intel Xeon).", "r²SCAN, HSE06, dielectric-dependent hybrid and spin–orbit levels of a strained layer in the DFT code, 2 runs (20 atoms): 83 to 134 s each on 16 vCPUs (AMD EPYC, Intel Xeon).", "r²SCAN relaxation of the superlattice (120 atoms): 219 s on 16 vCPUs (Intel Xeon)."]}